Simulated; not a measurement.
{"formula": "TbPO4", "space_group": "I4_1/amd", "property": "relaxed structure and ground state", "method": {"name": "PBE", "program": "our DFT code", "in_general": "The crystal is relaxed with density functional theory in our DFT code, a plane-wave PAW code, using PBE, a GGA functional, with spin. DFT starts from a learned potential's guess (PET-MAD or PET-OMat) where that lies near the starting structure, and from the starting structure too where the guess goes far. A few collinear magnetic orders are tried wherever a moment survives, and the relaxation keeps the starting symmetry unless such an order lowers it. All this is at 0 K, for perfectly ordered crystals, without zero-point energy, spin–orbit coupling, a Hubbard U or long-range dispersion forces.", "caveats": ["Holding 4f in the core can leave false steps in formation energy against La and Lu, which keep it in the valence. We haven't measured them in PBE. A frozen 4f shell overstates the lanthanides' contraction. In our r²SCAN tests against measured cells, insulators' volumes were typically 2% too large with Pr or Nd and 1 to 2% too small with Dy to Tm, against 0.5% too large with Y, La or Lu.", "Our PAW files hold the 4f electrons of Tb in the core, as those of a trivalent ion, so its 4f moments and levels are left out unless a method treats that shell by name."]}, "notes": ["Tb is calculated as trivalent, with its 4f electrons held in the core, so their moment and levels are left out. Its PAW file is pslibrary's, regenerated by Quantum ESPRESSO 7.5's atomic code with an added f projector that was set by agreement with VASP.", "Holding 4f in the core can leave false steps in formation energy against La and Lu, which keep it in the valence. We haven't measured them in PBE. A frozen 4f shell overstates the lanthanides' contraction. In our r²SCAN tests against measured cells, insulators' volumes were typically 2% too large with Pr or Nd and 1 to 2% too small with Dy to Tm, against 0.5% too large with Y, La or Lu."], "values": {"volume_Å3_per_atom": 12.44, "density_g_per_cm3": 5.65, "formation_energy_eV_per_atom": -3.014, "band_gap_eV": 5.86, "least_direct_gap_eV": 5.86, "magnetic_order_without_4f_moments": "none"}, "structure": {"origin_choice": 2, "cell": {"a": 7.005, "c": 6.081}, "sites": [["Tb", "4a", 0, 0.75, 0.125], ["P", "4b", 0, 0.25, 0.375], ["O", "16h", 0, 0.0763, 0.2153]], "relaxed_in": "PBE", "starting_structure": "a measured one from the Crystallography Open Database", "before_relaxation": {"space_group": "I4_1/amd", "origin_choice": 2, "cell": {"a": 6.931, "c": 6.061}, "sites": [["Tb", "4a", 0, 0.75, 0.125], ["P", "4b", 0, 0.25, 0.375], ["O", "16h", 0, 0.0764, 0.2175]]}}, "measured": ["Measured at an unlisted temperature: a = 6.931 Å and c = 6.061 Å (Ni et al., American Mineralogist 80, 21, 1995; COD 9001655). The relaxed volume is 2.5% larger. In the measured cell, the relaxed fractional coordinates put every atom within 0.02 Å of its measured place."], "notes_on_the_results": {"notes": ["Relaxed TbPO₄: space group I4_1/amd, 12 atoms in the primitive cell, 12.44 Å³ per atom, 5.65 g/cm³", "Neighbours: Tb has 8 O (4 at 2.35 and 4 at 2.40 Å) [distorted TbO₈ triangular dodecahedron]. P has 4 O at 1.56 Å. O has 1 P at 1.56 Å and 2 Tb at 2.35 and 2.40 Å. The shortest Tb–Tb distance is 3.82 Å.", "Formation energy: −3.014 eV per atom, from hcp Tb (space group P6_3/mmc), black P (space group Cmce; measured enthalpies start from red P or else from white P, which lies higher) and O₂ molecules.", "Magnetism: no moments survive from a start with parallel spins. Tb's 4f moment is left out, since its 4f electrons are held in the core.", "Band gap (PBE): 5.86 eV, direct, at Γ."]}, "run_times": {"this_calculation": ["Our DFT code, PBE single point, 2 runs (12 atoms): 7 s (256 k-points) and 8 s (4×4×4 k-mesh, spin-polarised) on 4 vCPUs.", "Our DFT code, PBE relaxation (12 atoms, 4×4×4 k-mesh, 7 steps): 37 s on 4 vCPUs (Intel Xeon).", "Our DFT code, PBE single point with band energies, 3 runs (12 atoms, 4×4×4 k-mesh): from 3 s (bands at 9 k-points) to 15 s (bands at 60 k-points) on 4 vCPUs (Intel Xeon), summing to 21 s.", "Together these used 4.9 vCPU-minutes."]}}